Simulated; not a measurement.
{"formula": "LaAu", "space_group": "Pnma", "property": "surface energy and work function", "of": {"face": "(2 1 0)", "termination": "Au, with La at 0.13 Å beneath it as cut"}, "method": {"name": "r²SCAN on a slab", "program": "dft", "known_error": "In our r²SCAN tests, work functions were 0.2 eV too low on average and up to 0.7 (37 faces of 16 crystals), and five elements' mean surface energies within 21% of measurement; compounds' are untested."}, "notes": ["The surface stress is rough: in our test on one face of a metal, it went from 0.8 to 1.9 N/m with the mesh and the thickness.", "The cut breaks 16.3 La–Au (3.20 to 3.23 Å), 10.9 La–La (3.96 to 4.02 Å) and 2.7 Au–Au (3.08 Å) bonds per nm², for the two new faces together.", "The slab is bare and stoichiometric. A learned potential (PET-OMat) chose its cut and starting positions, from which r²SCAN relaxed it. A reconstruction may have been missed, and no other thickness was tried.", "The values leave out spin–orbit coupling."], "values": {"surface_energy_J_per_m2": 0.82, "work_function_eV": 2.94, "tensile_surface_stress_averaged_over_directions_N_per_m": 0.9, "outer_atoms_move_out_from_slab_middle_A": {"Au": -0.24}}, "structure": {"cell": {"a": 7.647, "b": 4.874, "c": 5.928}, "sites": [["La", "4c", 0.1873, 0.25, 0.1455], ["Au", "4c", 0.0406, 0.25, 0.6504]], "relaxed_in": "r²SCAN", "starting_structure": "a calculated one from the Materials Project", "slab": {"atoms": 32, "thickness_A": 12.0, "surface_cell": {"a": 5.93, "b": 12.39, "gamma": 90.0}}}, "ground_state": {"method": "r²SCAN", "program": "dft", "energy_above_hull_meV_per_atom": 0, "magnetic_order": "none"}, "run_times": {"this_property": ["The learned potential PET-OMat, first guess at the structure, which DFT may not use (8 atoms): 8 s on 4 vCPUs (AMD EPYC).", "The learned potential PET-OMat, screening and relaxations of candidate slabs, 3 runs (at most 112 atoms): from 38 s (1 face) to 3.0 min (13 faces) on 16 vCPUs (AMD EPYC), summing to 4.2 min.", "r²SCAN relaxation in a fixed cell, 4 runs (cell with vacuum): from 27 s (16 atoms, 56 k-points, 4 steps) to 49 s (32 atoms, 21 k-points, 4 steps) on 16 vCPUs (AMD EPYC), summing to 2.8 min.", "r²SCAN single point, 7 runs: from 16 s (8 atoms, 1,056 k-points) to 60 s (32 atoms, 50 k-points, cell with vacuum) on 16 vCPUs (AMD EPYC), summing to 4.3 min.", "Together these used 3.0 vCPU-hours.", "These runs were for 4 cuts of its faces together."]}}